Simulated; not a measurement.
{"formula": "KIn3Cr2O8(OH)6", "space_group": "R-3m", "property": "Seebeck coefficient against doping and temperature", "of": {"carriers": "holes"}, "method": {"name": "Boltzmann equation at a constant relaxation time, on HSE06's bands with spin–orbit coupling, as our own script fitted them to its levels and r²SCAN's", "program": "The DFT code and BoltzTraP2 26.3.1", "known_error": "In our only tests with gaps over 1 eV in r²SCAN, on three oxides and TiCoSb, whose gaps reach 2.2 eV, it fell short of all 14 measured coefficients, typically by a third."}, "notes": ["BoltzTraP2 interpolated the bands from 32 k-points that symmetry leaves distinct, and misses further points near the edges by about 2 meV.", "Each mass is that of one parabolic band with as many holes and the same conductivity or Seebeck coefficient.", "While one sign of carrier conducts, the coefficient depends on how the relaxation time changes with energy, and not on its length. The second set of values has scattering in proportion to the density of states, which in doped crystals missed measurements by more, nearly always falling short, and sometimes had the wrong sign.", "The highest power factor is sought among the dopings of 10¹⁷ to 10²¹ per cm³ that give the coefficient the carriers' own sign, and leave the Fermi level within 0.5 eV of the gap.", "Doping only moves the Fermi level in the static crystal's bands, which is crude at 10²¹ per cm³. Phonon drag and polarons are left out, and whether the crystal can be so doped or so heated isn't calculated.", "The remaining notes are on the crystal's structure and ground state.", "In a chromate or an alkali metal's vanadate, the gap in r²SCAN can be too wide, as four were by 15 to 23% in our tests."], "caution": "Some of these results are doubtful; see the notes after them.", "values": {"net_doping_per_cm3": [1e+18, 1e+19, 1e+20, 1e+21], "seebeck_coefficient_microvolt_per_K": {"300 K": [574, 377, 184, 22], "600 K": [642, 444, 247, 72], "900 K": [697, 499, 302, 122]}, "seebeck_coefficient_with_scattering_by_density_of_states_microvolt_per_K": {"300 K": [531, 335, 154, -26], "600 K": [605, 407, 211, 14], "900 K": [652, 454, 256, 60]}, "seebeck_coefficient_by_axis_microvolt_per_K": {"a": {"300 K": [576, 378, 185, 20], "600 K": [641, 443, 246, 68], "900 K": [694, 496, 299, 117]}, "c": {"300 K": [525, 327, 135, 170], "600 K": [688, 491, 311, 227], "900 K": [814, 616, 424, 255]}}, "conductivity_over_relaxation_time_1e18_per_ohm_m_s": {"300 K": [0.025, 0.25, 2.5, 15], "600 K": [0.02, 0.2, 1.9, 12], "900 K": [0.013, 0.13, 1.2, 8.7]}, "conductivity_over_relaxation_time_by_axis_1e18_per_ohm_m_s": {"a": {"300 K": [0.037, 0.37, 3.7, 23], "600 K": [0.03, 0.3, 2.8, 18], "900 K": [0.019, 0.19, 1.8, 13]}, "c": {"300 K": [0.0014, 0.014, 0.12, 0.64], "600 K": [0.00099, 0.0098, 0.093, 0.96], "900 K": [0.00097, 0.0097, 0.097, 1.0]}}, "fermi_level_below_the_valence_band_top_eV": {"300 K": [-0.11, -0.05, 0.02, 0.18], "600 K": [-0.28, -0.16, -0.03, 0.14], "900 K": [-0.48, -0.3, -0.12, 0.09]}, "conductivity_mass_in_electron_masses": {"300 K": [1.1, 1.1, 1.1, 1.8], "600 K": [1.4, 1.4, 1.5, 2.3], "900 K": [2.2, 2.2, 2.3, 3.2]}, "seebeck_mass_in_electron_masses": {"300 K": [1.9, 1.9, 1.8, 0.73], "600 K": [1.6, 1.6, 1.5, 1.2], "900 K": [1.6, 1.6, 1.6, 1.5]}, "highest_power_factor_over_relaxation_time_1e10_W_per_m_K2_s": {"300 K": 8.5, "600 K": 13, "900 K": 16}, "doping_at_that_power_factor_per_cm3": {"300 K": 1e+20, "600 K": 2e+20, "900 K": 4e+20}, "seebeck_coefficient_at_that_power_factor_microvolt_per_K": {"300 K": 165, "600 K": 183, "900 K": 189}, "gap_of_these_bands_eV": 4.06}, "structure": {"cell": {"a": 7.824, "c": 17.673}, "sites": [["K", "3a", 0, 0, 0], ["In", "9d", 0.5, 0, 0.5], ["Cr", "6c", 0, 0, 0.3169], ["O", "6c", 0, 0, 0.4087], ["O", "18h", 0.1139, 0.8861, 0.7157], ["O", "18h", 0.127, 0.873, 0.1327], ["H", "18h", 0.1385, 0.8615, 0.5519]], "relaxed_in": "r²SCAN", "starting_structure": "a calculated one from the Materials Cloud three-dimensional crystals database, as copied in the data set Massive Atomic Diversity"}, "ground_state": {"method": "r²SCAN", "program": "dft", "energy_above_hull_meV_per_atom": 0, "magnetic_order": "none"}, "notes_on_the_results": {"notes": ["The bands are r²SCAN's, corrected by a fit to HSE06's own levels at 34 k-points. Near the edges the fit misses a point that is left out of it by about 4 meV, on average.", "The bands have a gap of 4.06 eV, against a gap of 2.93 eV in r²SCAN with spin–orbit coupling.", "Within 0.3 eV of their top, the valence bands have maxima at Γ (one valley) and at the zone-boundary point k = (0, 0, 1.5) (one valley, 0.24 eV lower). Here k is in the reciprocal axes of the conventional cell. Valleys with a barrier of under 15 meV between them count as one.", "The values without an axis are for grains of all orientations side by side. It can conduct under 5% as well along c as it does at best, so the coefficient there is of little use."]}, "run_times": {"this_property": ["r²SCAN+SOC single point with band energies, 3 runs (26 atoms, 3×3×3 k-mesh): from 8 s (bands at 4 k-points) to 28 s (bands at 41 k-points) on 16 vCPUs, summing to 53 s.", "Gaussian-process model of a hybrid's correction to the bands, 3 runs: 1 to 3 s each on 4 vCPUs (Intel Xeon), summing to 5 s.", "HSE06+SOC single point with band energies, 3 runs (26 atoms, 16 k-points, light settings): from 67 s (bands at 9 k-points) to 2.8 min (bands at 12 k-points) on 32 vCPUs, summing to 5.4 min.", "BoltzTraP2, band interpolation and Boltzmann transport (26 atoms, 16 bands, 32 irreducible k-points): 8 s on 4 vCPUs (Intel Xeon).", "BoltzTraP2, band interpolation and search for valleys (26 atoms, 16 bands, 32 irreducible k-points): 3 s on 4 vCPUs (Intel Xeon).", "Together these used 3.1 vCPU-hours."]}}